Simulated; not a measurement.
{"formula": "Ca5Si2As6", "space_group": "Pbam", "property": "Bader charges", "method": {"name": "r²SCAN, with Bader's analysis of the density", "program": "our DFT code", "known_error": "In our tests on over 100 crystals, our DFT code's and VASP's mean charges of an element differed by 0.01 e in the median, and by about 0.3 e at most, in perchlorates, where our DFT code's match a calculation with all the electrons."}, "notes": ["Sites are numbered by element in the order of the structure's list, and are given only where an element's atoms differ by 0.05 e or more.", "A Bader charge is not an oxidation state: in a salt it's usually smaller, and in an alloy it also counts how the atoms share the space.", "Our own script averages the atoms' charges, and gives any maximum of the density on a bond between two like atoms of a non-metal or metalloid to those atoms."], "caution": "The crystal's structure or ground state is in some doubt; see the notes after the results.", "values": {"mean_charges_e": {"Ca": 1.43, "Si": 0.85, "As": -1.47}, "charges_of_unlike_sites_e": {"As1": -1.22, "As2": -1.55, "As3": -1.65}, "mean_basin_volumes_Å3": {"Ca": 14.2, "Si": 15.6, "As": 34.5}}, "structure": {"cell": {"a": 11.229, "b": 13.882, "c": 3.967}, "sites": [["Ca", "2a", 0, 0, 0], ["Ca", "4g", 0.0721, 0.2455, 0], ["Ca", "4g", 0.1589, 0.5068, 0], ["Si", "4h", 0.1778, 0.7148, 0.5], ["As", "4g", 0.1825, 0.8233, 0], ["As", "4h", 0.0102, 0.6167, 0.5], ["As", "4h", 0.162, 0.0985, 0.5]], "relaxed_in": "r²SCAN", "starting_structure": "a calculated one from the Alexandria database"}, "ground_state": {"method": "r²SCAN", "program": "our DFT code", "energy_above_hull_meV_per_atom": 46, "magnetic_order": "none"}, "notes_on_the_results": {"notes": ["The remaining notes are on the crystal's structure and ground state.", "Another structure of this formula, one built by analogy with a form of Ca₅Sn₂As₆, in space group Pbam too but with its atoms arranged differently, lies 20 meV per atom below the crystal.", "In r²SCAN, a gap as narrow as this crystal's is often half the real one, or less."]}, "run_times": {"this_property": ["Our DFT code, r²SCAN single point with Bader charges (26 atoms, 72 k-points): 23 s on 16 vCPUs (Intel Xeon)."]}}